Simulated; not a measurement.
{"formula": "Sr2NdTaO6", "space_group": "P2_1/c", "property": "Seebeck coefficient against doping and temperature", "of": {"carriers": "holes"}, "method": {"name": "Boltzmann equation at a constant relaxation time, on HSE06's bands without spin–orbit coupling, as our own script fitted them to its levels and r²SCAN's", "program": "Our DFT code and BoltzTraP2 26.3.1", "known_error": "In our only tests with gaps over 1 eV in r²SCAN, on three oxides and TiCoSb, whose gaps reach 2.2 eV, it fell short of all 14 measured coefficients, typically by a third. Those tests were with spin–orbit coupling."}, "notes": ["BoltzTraP2 interpolated the bands from 219 k-points that symmetry leaves distinct, and misses further points near the edges by about 3 meV.", "Each mass is that of one parabolic band with as many holes and the same conductivity or Seebeck coefficient.", "The values without an axis are for grains of all orientations side by side. In so low a symmetry the axes are the conductivity's principal ones, which are found anew at each doping and temperature.", "While one sign of carrier conducts, the coefficient depends on how the relaxation time changes with energy, and not on its length. The second set of values has scattering in proportion to the density of states, which in doped crystals missed measurements by more, nearly always falling short, and sometimes had the wrong sign.", "Doping only moves the Fermi level in the static crystal's bands, which is crude at 10²¹ per cm³. Phonon drag and polarons are left out, and whether the crystal can be so doped or so heated isn't calculated.", "The remaining notes are on the crystal's structure and ground state.", "Nd is calculated as trivalent, with its 4f electrons held in the core, so their moment and levels are left out. Its PAW file is pslibrary's, regenerated with an added f projector that was set by agreement with VASP.", "The gap in r²SCAN is usually too narrow, but the 4f levels that are left out, above all Pr's and Tb's, can really lie inside a wide gap, and make the real one narrower still.", "The ground state's values with spin–orbit coupling are our DFT code's without it, plus the changes that VASP finds in r²SCAN, since our DFT code can't add it with our PAW files that hold 4f electrons in the core."], "caution": "Some of these results are doubtful; see the notes after them.", "structure": {"cell": {"a": 5.871, "b": 6.015, "c": 10.203, "beta": 124.82}, "sites": [["Sr", "4e", 0.2604, 0.0443, 0.7487], ["Nd", "2a", 0, 0, 0], ["Ta", "2d", 0.5, 0, 0.5], ["O", "4e", 0.1772, 0.0352, 0.2722], ["O", "4e", 0.2735, 0.6863, 0.0469], ["O", "4e", 0.3732, 0.2729, 0.555]], "relaxed_in": "r²SCAN", "starting_structure": "a measured one from the Crystallography Open Database"}, "values": {"net_doping_per_cm3": [1e+18, 1e+19, 1e+20, 1e+21], "seebeck_coefficient_microvolt_per_K": {"300 K": [786, 587, 389, 195], "600 K": [839, 641, 442, 244], "900 K": [877, 678, 480, 282]}, "seebeck_coefficient_with_scattering_by_density_of_states_microvolt_per_K": {"300 K": [749, 551, 354, 173], "600 K": [827, 628, 430, 234], "900 K": [862, 664, 465, 267]}, "seebeck_coefficient_by_axis_microvolt_per_K": {"best conducting": {"300 K": [789, 591, 392, 194], "600 K": [834, 636, 438, 238], "900 K": [868, 670, 472, 273]}, "second": {"300 K": [777, 578, 381, 188], "600 K": [838, 640, 442, 244], "900 K": [879, 681, 482, 285]}, "third": {"300 K": [792, 594, 396, 204], "600 K": [847, 649, 450, 252], "900 K": [885, 687, 489, 291]}}, "conductivity_over_relaxation_time_1e18_per_ohm_m_s": {"300 K": [0.005, 0.05, 0.49, 4.6], "600 K": [0.0037, 0.037, 0.37, 3.5], "900 K": [0.003, 0.03, 0.3, 2.9]}, "conductivity_over_relaxation_time_by_axis_1e18_per_ohm_m_s": {"best conducting": {"300 K": [0.006, 0.06, 0.59, 5.7], "600 K": [0.0044, 0.044, 0.44, 4.2], "900 K": [0.0035, 0.035, 0.34, 3.3]}, "second": {"300 K": [0.0051, 0.051, 0.5, 4.6], "600 K": [0.0036, 0.036, 0.36, 3.5], "900 K": [0.003, 0.03, 0.29, 2.9]}, "third": {"300 K": [0.0039, 0.038, 0.38, 3.6], "600 K": [0.0031, 0.03, 0.3, 2.9], "900 K": [0.0026, 0.026, 0.26, 2.5]}}, "fermi_level_below_the_valence_band_top_eV": {"300 K": [-0.18, -0.12, -0.06, 0.01], "600 K": [-0.41, -0.29, -0.17, -0.05], "900 K": [-0.66, -0.48, -0.3, -0.11]}, "conductivity_mass_in_electron_masses": {"300 K": [5.7, 5.7, 5.7, 6.1], "600 K": [7.6, 7.6, 7.7, 8.0], "900 K": [9.4, 9.4, 9.5, 9.8]}, "seebeck_mass_in_electron_masses": {"300 K": [9.6, 9.6, 9.6, 9.2], "600 K": [7.3, 7.3, 7.2, 7.0], "900 K": [6.5, 6.5, 6.5, 6.3]}, "highest_power_factor_over_relaxation_time_1e10_W_per_m_K2_s": {"300 K": 17, "600 K": 21, "900 K": 23}, "doping_at_that_power_factor_per_cm3": {"300 K": 1e+21, "600 K": 1e+21, "900 K": 1e+21}, "seebeck_coefficient_at_that_power_factor_microvolt_per_K": {"300 K": 195, "600 K": 244, "900 K": 282}, "gap_of_these_bands_eV": 5.29}, "ground_state": {"method": "r²SCAN", "program": "our DFT code", "energy_above_hull_meV_per_atom": 0, "magnetic_order_without_4f_moments": "none"}, "notes_on_the_results": {"notes": ["The holes are so heavy that they may hop rather than move in bands, which the calculation assumes.", "The bands are r²SCAN's, corrected by a fit to HSE06's own levels at 48 k-points. Near the edges the fit misses a point that is left out of it by about 3 meV, on average.", "The bands have a gap of 5.29 eV, against a gap of 4.25 eV in r²SCAN. The 4f electrons of Nd are held in the core. That leaves out their moments, which would scatter the carriers, and their levels, which may lie in the gap and trap them.", "Within 0.3 eV of their top, the valence bands have maxima at the zone-boundary point k = (0, 0.5, 0.5) (one valley, shared by 2 bands), at the zone-boundary point k = (0.5, 0, 0) (one valley, 0.07 eV lower), at a point near k = (0.35, 0, −0.06) (2 valleys, 0.15 eV lower), at Γ (one valley, 0.17 eV lower) and further off at other points. Here k is in the reciprocal axes of the conventional cell. Valleys with a barrier of under 15 meV between them count as one.", "These bands leave out spin–orbit coupling, which our DFT code can't give with the PAW files that we made to hold 4f in the core. It would change the coefficient wherever it splits or moves a band's edge, and may well split the holes', which several bands share. In VASP's r²SCAN, the bands have a gap of 4.19 eV with it, and a gap of 4.25 eV without.", "The highest power factor is sought among the dopings of 10¹⁷ to 10²¹ per cm³ that give the coefficient the carriers' own sign, and leave the Fermi level within 0.5 eV of the gap. At 300, 600 and 900 K it is still rising at one of those limits."]}, "run_times": {"this_property": ["Our DFT code, r²SCAN single point with band energies, 3 runs (20 atoms, 36 k-points): from 16 s (bands at 45 k-points) to 20 s (bands at 100 k-points) on 16 vCPUs (Intel Xeon), summing to 54 s.", "Our DFT code, r²SCAN single point with band energies, 2 runs (20 atoms, 36 k-points): 17 s (bands at 8 k-points) and 18 s (bands at 21 k-points) on 4 vCPUs (Intel Xeon).", "Gaussian-process model of a hybrid's correction to the bands, 3 runs: 1 to 2 s each on 4 vCPUs (AMD EPYC), summing to 5 s.", "Our DFT code, HSE06 single point with band energies, 2 runs (20 atoms, 18 k-points, light settings): 3.0 min (bands at 18 k-points) and 3.2 min (bands at 22 k-points) on 16 vCPUs (Intel Xeon).", "BoltzTraP2, band interpolation and Boltzmann transport (20 atoms, 24 bands, 219 irreducible k-points): 6 s on 4 vCPUs (AMD EPYC).", "BoltzTraP2, band interpolation and search for valleys (20 atoms, 24 bands, 219 irreducible k-points): 3 s on 4 vCPUs (AMD EPYC).", "Together these used 1.9 vCPU-hours."]}}